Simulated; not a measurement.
{"formula": "MoMn3Ni12", "space_group": "P4/mmm", "property": "altermagnetism and spin splitting", "method": {"name": "r²SCAN", "program": "dft", "known_error": "Its classing of a given order agreed with a second analysis for all 137 antiferromagnets in our tests, so it is as sure as the calculated order and structure."}, "notes": ["The remaining notes are on the crystal's structure and ground state.", "r²SCAN can give a metal moments that are too large, or that the real one lacks, and can choose the wrong order."], "caution": "The crystal's structure or ground state is in some doubt; see the notes after the results.", "structure": {"cell": {"a": 3.561, "c": 14.261}, "sites": [["Mo", "1a", 0, 0, 0], ["Mn", "1b", 0, 0, 0.5], ["Mn", "2g", 0, 0, 0.2544], ["Ni", "1c", 0.5, 0.5, 0], ["Ni", "1d", 0.5, 0.5, 0.5], ["Ni", "2h", 0.5, 0.5, 0.2499], ["Ni", "4i", 0, 0.5, 0.1253], ["Ni", "4i", 0, 0.5, 0.3762]], "relaxed_in": "r²SCAN", "starting_structure": "a calculated one from the Alexandria database"}, "values": {"is_altermagnet": false, "largest_spin_moment_within_a_sphere_μB": 3.64}, "ground_state": {"method": "r²SCAN", "program": "dft", "energy_above_hull_meV_per_atom": 17, "magnetic_order": "antiferromagnetic", "kind_of_order_is_decided_in_this_method": false}, "notes_on_the_results": {"notes": ["In the calculated order, spins are parallel out to 7.01 Å, and opposed in 1/6 of the Ni3–Ni3 pairs at 7.13 Å and in all of the Mn2–Mn2 pairs at 7.26 Å. That leaves out the Ni atoms with smaller moments. An element's sites are numbered as they come in the structure. The real crystal's pattern can be another.", "It isn't an altermagnet, since a translation takes one spin's atoms to the other's, which makes the two spins' bands the same at every k-point. None of the orders that were searched is one.", "The remaining notes are on the crystal's structure and ground state.", "The magnetic order is undecided, since the lowest states are too close to rank with confidence."]}}